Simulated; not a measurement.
{"material": "amorphous SiO₂/largely crystalline HfO₂ with an oxide layer of 75% Ti and 25% Pr", "family": "dipole layers between amorphous silica and largely crystalline hafnia", "design": {"dopant": "Ti", "codopant": "Pr", "share": 25}, "added_cations_1e14_per_cm2": {"Pr": 1.81, "Ti": 5.44}, "method": "Learned potentials made this structure. NEP89 quenched the two films, and PET-MAD relaxed them, and then, with every mass set to 25 u, melted the middle of the stack at 5000 K, held it at 3200 K for 4.5 ps, cooled it to 1400 K in 9 ps and then to 100 K, and relaxed it. r²SCAN in our DFT code at 500 eV (PAW, Γ point, dipole correction) then relaxed it for up to 12 steps, towards 0.12 eV/Å. Atoms tagged 0 stayed where the potentials put them, and those tagged 2 moved as one body. The undoped stacks' and crystalline oxides' values were calculated beforehand in our DFT code, with the same PAW files. A threshold shift is the vacuum step of a blank, which is the same stack with a layer of HfO₂, less this stack's. The learned potential is poor for open 4f shells, so it melted La in place of Pr, and only the DFT relaxation tells the two apart. There Pr is trivalent, with its 4f electrons held in the core, so their levels are left out of the gap.", "check_against_measurements": "This method missed its check: for six elements, differences between mean shifts were 0.32 V off, where 0.25 was allowed and predicting no change gives 0.44. That supports a large change's direction, and not its size. The other quantities are unchecked. No measured shift was compared for Pr. Measured with Ti alone, in other stacks: about +0.25 V for 1 nm of its oxide (Maeng et al., Applied Physics Letters 96, 082905, 2010).", "limits": "There is no silicon channel, gate metal or fixed charge, and the layer was put at the interface by hand. The potentials have no explicit long-range electrostatics. PET-MAD's energies favour large dipoles more than r²SCAN's do, so it probably exaggerates differences between layers. The slab's free faces can set its gap. The melt's height is fixed by an assumed volume for each oxide, which the added thickness mostly repeats.", "note": "This is one small glass. Its step scatters from glass to glass by 0.6 to 1.2 V, depending on the layer, so only the mean of many is a prediction. A state's shares are as our DFT code divides it among the atoms, and another division would give other shares.", "caution": "Some of these results are doubtful; see the notes after them.", "zero_of_the_shifts": "The blank only adds HfO₂ to HfO₂, which should shift nothing, yet its vacuum step lies 0.26 ± 0.05 V from that of the stack with no layer, for an unknown cause. So the zero of these shifts is unsure by about that much, and those from the blank were mostly more negative than the measured ones. This layer's mean shift is negative from the blank and positive from the stack with no layer, so the calculation doesn't show which way it moves a threshold.", "threshold_shift_of_all_cells_V": {"mean": -0.144, "standard_error": 0.068, "cells": 127, "mean_from_the_stack_with_no_layer": 0.122}, "r2SCAN": {"vacuum_step_hafnia_less_silica_eV": -3.104, "slab_gap_eV": 2.723, "highest_filled_state_shares": {"O": 0.95, "Si": 0.02, "Hf": 0.0, "Pr": 0.0, "Ti": 0.04}, "lowest_empty_state_shares": {"O": 0.38, "Si": 0.0, "Hf": 0.54, "Pr": 0.0, "Ti": 0.08}, "threshold_shift_V": 2.077, "largest_force_left_eV_per_angstrom": 0.093, "dopants": {"Pr": {"effective_coordination_number": 5.37, "oxygen_bond_angstrom": 2.44, "share_of_its_oxygens_on_Si": 0.17, "share_of_its_oxygens_on_Hf": 0.75}, "Ti": {"effective_coordination_number": 3.86, "oxygen_bond_angstrom": 1.828, "share_of_its_oxygens_on_Si": 0.52, "share_of_its_oxygens_on_Hf": 0.35}}, "Si_O_Si_bridges": 41, "oxygens_on_one_Si": 14, "O_O_bonds": 0}, "structure_from_the_learned_potentials": {"cell_angstrom": [10.5, 10.5, 29.0], "elements": "O Si O Si O O O O O O Si O Si O O O O Si O Si O O O Si O O Si O O O O Si Si Si O O Si O Si O O O O O O O Si Si Si O Si O Si Si O Si O O O O Si O Si Si O O O O O O Si O O Hf O O O O O O O Hf O O Hf O O Hf Hf Hf Hf O O O O O Hf O O O O O Hf O Hf Hf Hf O Hf O Hf Hf O O O Hf O Hf Hf O O O O Hf O O O O O O Hf O O Hf O O Hf O O Hf Hf O O O O O O O Pr O O O O Ti O O Ti O O Ti Ti Ti O O Pr Ti O", "tags": "10001100010110110101101110011001111100011100111000100111100001000000010011211212221112221112221121211221212112211211211221221222211222112112221111111111111111111111111", "positions_angstrom": [[1.023, 3.383, 10.144], [8.499, 0.38, 6.401], [6.005, 5.307, 7.994], [9.253, 5.872, 6.936], [6.151, 2.59, 12.31], [6.817, 3.816, 10.062], [2.183, 1.842, 8.182], [8.112, 10.235, 7.844], [0.698, 2.908, 6.262], [4.894, 9.678, 16.56], [9.8, 2.844, 7.109], [7.624, 6.647, 10.352], [0.989, 1.952, 9.313], [5.594, 0.103, 7.375], [2.759, 3.989, 11.984], [9.362, 1.303, 10.965], [1.512, 9.627, 7.851], [3.337, 0.108, 13.979], [10.091, 1.973, 8.445], [8.098, 7.824, 9.287], [4.278, 3.87, 9.616], [7.318, 10.379, 5.389], [6.734, 0.649, 9.928], [3.787, 4.679, 10.914], [7.682, 0.068, 12.721], [7.854, 5.862, 6.104], [1.434, 7.113, 6.087], [9.192, 6.997, 12.452], [2.826, 8.496, 9.807], [1.994, 0.681, 5.822], [9.397, 4.352, 7.475], [0.235, 6.54, 12.498], [1.177, 0.815, 12.027], [1.159, 3.654, 11.735], [6.531, 7.379, 12.664], [3.654, 7.717, 12.266], [5.011, 2.874, 6.186], [5.503, 6.865, 5.886], [4.252, 7.87, 5.894], [6.713, 8.642, 8.862], [1.128, 7.289, 11.376], [1.32, 0.794, 10.406], [9.069, 6.907, 8.2], [4.816, 9.271, 5.178], [8.949, 8.921, 10.144], [3.137, 6.019, 10.347], [6.46, 4.014, 11.641], [2.5, 8.381, 8.242], [2.096, 2.129, 6.578], [8.59, 2.023, 6.379], [2.7, 7.428, 11.002], [5.71, 4.23, 5.605], [5.738, 3.947, 8.87], [7.721, 6.546, 11.953], [7.595, 4.932, 12.389], [6.402, 9.848, 15.933], [0.345, 4.927, 12.322], [1.685, 7.072, 7.706], [0.053, 6.23, 5.968], [9.991, 10.393, 6.095], [1.025, 9.971, 6.321], [5.109, 4.932, 11.822], [6.66, 10.376, 8.557], [6.28, 5.552, 6.392], [3.852, 8.416, 7.361], [5.303, 1.534, 5.304], [3.381, 3.003, 6.152], [5.571, 2.79, 7.731], [1.128, 8.597, 5.492], [0.81, 2.322, 12.568], [5.718, 0.02, 5.752], [2.946, 6.941, 5.401], [5.941, 4.254, 14.788], [8.326, 7.758, 16.26], [6.41, 9.26, 22.002], [8.278, 2.616, 14.134], [2.847, 0.408, 17.817], [6.408, 4.013, 22.003], [2.225, 9.652, 14.739], [8.161, 3.687, 23.814], [8.16, 8.938, 23.815], [4.658, 5.127, 22.297], [1.168, 7.428, 19.67], [1.18, 10.471, 20.241], [10.115, 1.381, 19.683], [9.909, 9.261, 21.999], [1.167, 1.244, 23.762], [8.159, 10.376, 22.289], [1.134, 3.247, 17.335], [2.892, 1.033, 19.709], [8.37, 3.865, 18.544], [9.912, 1.286, 21.808], [4.661, 1.244, 23.761], [2.907, 4.014, 22.004], [4.197, 2.664, 19.878], [3.343, 3.005, 17.144], [4.661, 10.375, 22.29], [4.713, 0.182, 20.209], [1.158, 3.685, 23.822], [2.827, 7.465, 17.608], [6.872, 7.047, 17.605], [6.41, 6.537, 21.812], [2.909, 7.791, 23.393], [8.009, 5.284, 20.02], [2.909, 2.538, 23.389], [4.305, 4.22, 18.553], [9.91, 2.54, 23.39], [9.741, 2.289, 17.936], [1.044, 6.299, 17.75], [1.155, 8.938, 23.816], [1.159, 5.125, 22.296], [9.856, 8.389, 19.649], [9.784, 9.101, 15.326], [2.912, 1.291, 21.802], [8.136, 2.223, 19.836], [3.197, 7.008, 19.697], [4.655, 3.685, 23.817], [6.649, 6.798, 19.645], [4.778, 7.521, 16.903], [9.913, 4.01, 22.003], [8.152, 1.248, 23.759], [10.3, 4.745, 18.226], [1.166, 6.497, 23.766], [1.158, 10.377, 22.288], [8.005, 8.101, 20.158], [2.914, 6.541, 21.809], [2.908, 9.265, 22.007], [9.909, 6.536, 21.812], [8.161, 6.496, 23.767], [9.821, 7.531, 17.762], [6.036, 1.816, 19.672], [6.408, 1.287, 21.803], [4.661, 8.934, 23.815], [6.41, 7.788, 23.394], [4.293, 6.997, 14.905], [0.704, 2.157, 15.828], [9.91, 7.793, 23.391], [4.745, 5.561, 20.152], [2.469, 5.245, 18.986], [6.408, 2.539, 23.387], [8.161, 5.126, 22.294], [4.66, 6.494, 23.771], [6.273, 3.703, 18.743], [1.39, 2.401, 19.28], [0.808, 7.148, 13.899], [0.311, 10.13, 12.766], [5.604, 1.335, 17.801], [4.703, 9.761, 13.679], [3.733, 4.593, 15.035], [2.71, 0.574, 12.571], [7.713, 9.752, 16.875], [8.35, 6.068, 15.226], [9.41, 10.19, 19.073], [5.018, 7.965, 13.503], [1.632, 5.016, 16.327], [6.526, 8.37, 15.202], [6.996, 1.477, 13.48], [6.571, 0.76, 15.159], [4.644, 5.496, 17.044], [8.304, 0.043, 10.907], [0.648, 8.971, 14.16], [4.113, 1.07, 16.796], [4.907, 7.859, 19.07], [8.026, 3.654, 16.582], [9.199, 1.188, 15.91], [7.678, 4.347, 14.943], [3.753, 1.344, 14.955]]}, "structure_after_r2SCAN": {"cell_angstrom": [10.5, 10.5, 29.0], "elements": "O Si O Si O O O O O O Si O Si O O O O Si O Si O O O Si O O Si O O O O Si Si Si O O Si O Si O O O O O O O Si Si Si O Si O Si Si O Si O O O O Si O Si Si O O O O O O Si O O Hf O O O O O O O Hf O O Hf O O Hf Hf Hf Hf O O O O O Hf O O O O O Hf O Hf Hf Hf O Hf O Hf Hf O O O Hf O Hf Hf O O O O Hf O O O O O O Hf O O Hf O O Hf O O Hf Hf O O O O O O O Pr O O O O Ti O O Ti O O Ti Ti Ti O O Pr Ti O", "tags": "10001100010110110101101110011001111100011100111000100111100001000000010011211212221112221112221121211221212112211211211221221222211222112112221111111111111111111111111", "positions_angstrom": [[1.053, 3.358, 10.168], [8.499, 0.38, 6.401], [6.005, 5.307, 7.994], [9.253, 5.872, 6.936], [6.247, 2.532, 12.291], [6.834, 3.816, 10.048], [2.183, 1.842, 8.182], [8.112, 10.235, 7.844], [0.698, 2.908, 6.262], [5.062, 9.581, 16.483], [9.8, 2.844, 7.109], [7.67, 6.624, 10.332], [0.994, 1.942, 9.305], [5.594, 0.103, 7.375], [2.798, 3.969, 12.028], [9.407, 1.282, 10.976], [1.512, 9.627, 7.851], [3.481, 0.052, 13.885], [10.091, 1.973, 8.445], [8.116, 7.82, 9.278], [4.303, 3.832, 9.654], [7.318, 10.379, 5.389], [6.769, 0.666, 9.918], [3.831, 4.641, 10.953], [7.746, -0.021, 12.675], [7.854, 5.862, 6.104], [1.434, 7.113, 6.087], [9.248, 6.948, 12.445], [2.827, 8.466, 9.811], [1.994, 0.681, 5.822], [9.397, 4.352, 7.475], [0.284, 6.478, 12.516], [1.284, 0.767, 11.99], [1.201, 3.606, 11.76], [6.6, 7.318, 12.625], [3.666, 7.688, 12.267], [5.011, 2.874, 6.186], [5.503, 6.865, 5.886], [4.252, 7.87, 5.894], [6.724, 8.648, 8.896], [1.166, 7.21, 11.378], [1.359, 0.768, 10.373], [9.069, 6.907, 8.2], [4.816, 9.271, 5.178], [8.997, 8.895, 10.133], [3.208, 5.982, 10.366], [6.515, 3.966, 11.633], [2.5, 8.381, 8.242], [2.096, 2.129, 6.578], [8.59, 2.023, 6.379], [2.727, 7.385, 10.99], [5.71, 4.23, 5.605], [5.738, 3.947, 8.87], [7.793, 6.491, 11.918], [7.667, 4.881, 12.358], [6.574, 9.757, 15.874], [0.382, 4.861, 12.383], [1.685, 7.072, 7.706], [0.053, 6.23, 5.968], [9.991, 10.393, 6.095], [1.025, 9.971, 6.321], [5.15, 4.858, 11.887], [6.66, 10.376, 8.557], [6.28, 5.552, 6.392], [3.852, 8.416, 7.361], [5.303, 1.534, 5.304], [3.381, 3.003, 6.152], [5.571, 2.79, 7.731], [1.128, 8.597, 5.492], [0.898, 2.252, 12.574], [5.718, 0.02, 5.752], [2.946, 6.941, 5.401], [6.174, 4.089, 14.765], [8.528, 7.68, 16.169], [6.643, 9.15, 21.905], [8.475, 2.497, 14.063], [3.032, 0.316, 17.715], [6.641, 3.903, 21.907], [2.384, 9.597, 14.664], [8.394, 3.577, 23.718], [8.393, 8.828, 23.718], [4.891, 5.017, 22.2], [1.385, 7.276, 19.579], [1.429, 10.357, 20.155], [10.35, 1.251, 19.577], [10.142, 9.151, 21.902], [1.4, 1.135, 23.665], [8.392, 10.266, 22.192], [1.352, 3.113, 17.212], [3.127, 0.932, 19.606], [8.607, 3.74, 18.46], [10.145, 1.176, 21.711], [4.894, 1.135, 23.664], [3.139, 3.904, 21.907], [4.434, 2.555, 19.807], [3.554, 2.902, 17.038], [4.894, 10.265, 22.193], [4.941, 0.063, 20.117], [1.39, 3.575, 23.725], [3.061, 7.329, 17.52], [7.112, 6.937, 17.522], [6.642, 6.427, 21.715], [3.142, 7.681, 23.297], [8.244, 5.166, 19.938], [3.142, 2.428, 23.292], [4.541, 4.091, 18.452], [10.143, 2.43, 23.293], [9.963, 2.171, 17.852], [1.262, 6.174, 17.625], [1.388, 8.828, 23.719], [1.392, 5.015, 22.2], [10.095, 8.256, 19.523], [9.925, 9.128, 15.293], [3.145, 1.181, 21.705], [8.367, 2.081, 19.749], [3.416, 6.866, 19.576], [4.888, 3.575, 23.721], [6.88, 6.688, 19.548], [5.017, 7.398, 16.81], [10.145, 3.9, 21.906], [8.385, 1.138, 23.662], [10.527, 4.632, 18.116], [1.398, 6.387, 23.669], [1.391, 10.267, 22.192], [8.249, 7.98, 20.062], [3.147, 6.431, 21.713], [3.141, 9.155, 21.91], [10.142, 6.427, 21.715], [8.394, 6.387, 23.67], [10.047, 7.422, 17.645], [6.267, 1.697, 19.571], [6.64, 1.177, 21.706], [4.894, 8.824, 23.718], [6.643, 7.679, 23.297], [4.431, 6.871, 14.847], [0.904, 2.034, 15.729], [10.143, 7.683, 23.294], [4.974, 5.433, 20.055], [2.705, 5.111, 18.864], [6.64, 2.43, 23.29], [8.394, 5.017, 22.198], [4.892, 6.384, 23.674], [6.517, 3.58, 18.662], [1.617, 2.282, 19.184], [0.868, 7.099, 13.908], [0.443, 10.067, 12.727], [5.782, 1.243, 17.712], [4.846, 9.697, 13.607], [3.928, 4.496, 14.954], [2.834, 0.54, 12.495], [7.873, 9.669, 16.832], [8.545, 5.978, 15.166], [9.681, 10.062, 18.942], [5.083, 7.886, 13.429], [1.861, 4.894, 16.211], [6.687, 8.267, 15.165], [7.131, 1.417, 13.43], [6.74, 0.679, 15.123], [4.892, 5.384, 16.975], [8.34, 0.024, 10.852], [0.782, 8.936, 14.121], [4.301, 0.962, 16.686], [5.139, 7.733, 18.987], [8.263, 3.529, 16.504], [9.323, 1.092, 15.85], [7.896, 4.236, 14.869], [3.926, 1.286, 14.853]]}, "notes_on_the_results": {"known_limit": "Where our DFT code holds a lanthanide's 4f shell in the core, it uses pslibrary's PAW files with an added f projector. That projector was set by agreement with VASP, so a repeat in VASP isn't wholly independent. "}, "run_times": ["melt and quench of 2 cells with the learned potential PET-MAD, 64 runs (167 atoms): 2,218 to 6,392 s each on 4 vCPUs (AMD EPYC, Intel Xeon).", "r²SCAN relaxation in our DFT code, 128 runs (167 atoms): 130 to 1,013 s each on 16 vCPUs (AMD EPYC, Intel Xeon).", "HSE06 single point in our DFT code, 4 runs (167 atoms): 500 to 757 s each on 16 vCPUs (AMD EPYC)."]}